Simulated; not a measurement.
{"formula": "MoTe2", "space_group": "P2_1/m", "property": "dilute substitutional solute", "of": {"solute": "In"}, "method": {"name": "r²SCAN+rVV10 supercell, relaxed in a fixed cell and corrected for its strain", "program": "dft", "known_error": "In pure non-magnetic metals, plain r²SCAN missed 22 measured heats of solution by 0.13 eV on average and up to 0.5, 32 changes of volume by 0.6 Å³ and up to 3.8, with transition metals' the worst, and 18 bindings with a vacancy by 0.07 eV and up to 0.2, and all three heats at saturation were 0.3 to 0.7 eV too high; no compound was checked."}, "notes": ["One atom of In took the place of one of Te or Mo in a supercell of 48 atoms that repeats every 9.4 Å, and the atoms were relaxed in the fixed cell. Each of six unlike sites was calculated.", "An element's sites are numbered in the order in which the structure lists them.", "The values leave out spin–orbit coupling."], "structure": {"cell": {"a": 6.321, "b": 3.493, "c": 14.178, "beta": 92.65}, "sites": [["Mo", "2e", 0.1791, 0.25, 0.4929], ["Mo", "2e", 0.6807, 0.25, 0.0074], ["Te", "2e", 0.0838, 0.25, 0.1022], ["Te", "2e", 0.4078, 0.25, 0.8549], ["Te", "2e", 0.5614, 0.25, 0.3976], ["Te", "2e", 0.9356, 0.25, 0.645]], "relaxed_in": "r²SCAN+rVV10", "starting_structure": "a calculated one from the Materials Project"}, "values": {"replaces": "Te", "site": ["Te", "2e", 0.5614, 0.25, 0.3976], "heat_of_solution_from_its_element_eV": 0.76, "chemical_potential_of_the_replaced_atom_for_that_heat_from_its_element_eV": -0.29, "heat_of_solution_at_saturation_eV": 1.37, "change_of_volume_Å3_per_solute_atom": 2.5}, "ground_state": {"method": "r²SCAN+rVV10", "program": "dft", "energy_above_hull_meV_per_atom": 15, "magnetic_order": "none"}, "notes_on_the_results": {"notes": ["Its heat of solution on Te3 is 0.76 eV, counted from fcc In (space group Fm-3m). That is for the growth of the host that favours the solute most, with a chemical potential, counted from the element at 0 K, of −0.29 eV for Te, in equilibrium with solid Mo₃Te₄ from the Materials Project. The heat would be 0.79 eV on Te1, 1.06 eV on Mo1, 1.10 eV on Mo2, 1.51 eV on Te2 and 1.52 eV on Te4, in the growth that favours each. So those differences needn't be site preferences. The In prefers the site of Te3 to that of Mo1 by 0.88 eV where the host is grown poorest in Te, and the site of Te3 to that of Mo1 by 0.01 eV where it is poorest in Mo. At saturation the heat on Te3 is 1.37 eV, with chemical potentials, counted from the elements at 0 K, of −0.61 eV for In and −0.29 eV for Te, in equilibrium with solid Mo₃Te₄ from the Materials Project and solid In₂Te₃ from our own calculations. That heat depends on how stable solid In₂Te₃ really is, for which only a predicted structure was used. The higher the heat at saturation, the less dissolves.", "With the In on Te3, relaxing moves the nearest atoms: 3 Mo by 0.09 Å outwards on average. The In ends 0.15 Å off the site, and as nearest neighbours has 3 Mo at 2.76 to 2.87 Å and 2 Te at 3.26 Å. By the cell's stress and the host's bulk modulus, each atom of In would swell the crystal by 2.5 Å³, or 10% of a mean atom's volume. This state has no moments, and no run started with one on the solute.", "On Te1 the In would change the volume by +2.7 Å³, and has 3 Mo at 2.76 to 2.87 Å and 2 Te at 3.26 Å. On Mo1 it would change the volume by +11.9 Å³, ends 0.50 Å off the site, and has 6 Te at 2.84 to 2.97 Å and 2 Mo at 3.22 Å. On Mo2 it would change the volume by +12.6 Å³, and has 6 Te at 2.84 to 2.96 Å and 2 Mo at 3.22 Å. On Te2 it would change the volume by −4.6 Å³, and has 3 Mo at 2.99 Å and 4 Te at 3.49 Å.", "No site between the atoms was calculated. Each cell was relaxed again after the In had been pushed 0.3 Å off its place, so that no symmetry could hold it. That gained no more than 0.02 eV. A lower form may still have been missed. Zero-point motion and the entropy of vibrations are left out.", "The remaining notes are on the crystal's structure and ground state.", "The crystal lies 15 meV per atom above another structure of this formula, a measured one (COD 9009147) in space group P6_3/mmc."]}, "run_times": {"this_property": ["Choice of a supercell: 3 s on 16 vCPUs (Intel Xeon).", "r²SCAN+rVV10 single point (12 atoms, 480 k-points): 21 s on 16 vCPUs (AMD EPYC).", "r²SCAN+rVV10 single point, 16 runs: from 19 s (12 atoms, 480 k-points) to 2.0 min (48 atoms, 120 k-points) on 16 vCPUs (AMD EPYC), summing to 23 min.", "r²SCAN+rVV10 relaxation in a fixed cell, 18 runs (48 atoms, 16 k-points): from 41 s (5 steps) to 88 s (9 steps) on 16 vCPUs (AMD EPYC), summing to 19 min.", "Together these used 11 vCPU-hours.", "Its runs, timed or not, include those on the perfect crystal, but not any shared ones behind its elements' energies and its competing phases."]}}